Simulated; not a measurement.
{"formula": "Li2W2O7", "space_group": "P-1", "property": "point defect", "of": {"defect": "F on O's site", "site": ["O", "2i", 0.0799, 0.7118, 0.8679]}, "method": {"name": "r²SCAN supercell at one k-point, searched from several starting structures in PBEsol, corrected for its size, and set against HSE06's band edges", "program": "VASP 6.6.1, with our DFT code for the band edges and the permittivity, our DFT code for the search for higher spins, and pydefect 0.10.1 for the correction"}, "notes": ["The remaining notes are on the crystal's structure and ground state.", "In a wide-gap oxide of Ti, V, Nb, Ta, Mo or W, the gap in r²SCAN is typically 0 to 15% below the measured edge of absorption, by our tests."], "caution": "Some of these results are doubtful; see the notes after them.", "values": {"host_band_gap_eV": 5.11, "stable_charges": [1, 0], "further_charges_may_be_stable": true, "transition_levels": [{"charges": "+1/0", "above_valence_band_eV": 3.74, "below_conduction_band_eV": 1.37}], "formation_energy_with_fermi_level_at_valence_band_top_eV": {"+1": -2.43, "0": 1.3}, "formation_energy_with_fermi_level_in_mid_gap_eV": 0.12, "growth_for_these_energies": {"favours_the_defect": "most", "chemical_potentials_from_elements_at_0_K_eV": {"F": -3.78, "O": -2.54}, "in_equilibrium_with": ["solid Li₂WO₄ from the Materials Project", "solid LiF from the Materials Project", "solid W₁₇O₄₇ from the Materials Project"]}, "unpaired_electrons": {"+1": 0, "0": 1}, "capture_of_a_carrier": {"charge_before": 0, "captures": "hole", "zero_phonon_line_eV": 3.74, "relaxation_energy_eV": 0.88, "mean_phonon_energy_meV": 85, "huang_rhys_factor": 10.3, "classical_barrier_to_nonradiative_capture_eV": 2.34, "emission_peak_if_radiative_eV": 2.86, "emission_width_at_300_K_eV": 0.67}}, "structure": {"cell": {"a": 5.06, "b": 7.049, "c": 8.33, "alpha": 69.66, "beta": 77.44, "gamma": 84.82}, "sites": [["Li", "2i", 0.3093, 0.2394, 0.4046], ["Li", "2i", 0.1409, 0.5024, 0.7666], ["W", "2i", 0.1873, 0.9507, 0.8354], ["W", "2i", 0.3017, 0.7466, 0.3221], ["O", "2i", 0.0497, 0.1063, 0.6323], ["O", "2i", 0.0799, 0.7118, 0.8679], ["O", "2i", 0.1801, 0.9144, 0.0749], ["O", "2i", 0.1789, 0.5217, 0.3201], ["O", "2i", 0.3553, 0.6868, 0.5362], ["O", "2i", 0.3529, 0.2522, 0.7999], ["O", "2i", 0.4607, 0.0623, 0.266]], "relaxed_in": "r²SCAN", "starting_structure": "a calculated one from the Materials Project"}, "ground_state": {"method": "r²SCAN", "program": "our DFT code", "energy_above_hull_meV_per_atom": 0, "magnetic_order": "none"}, "notes_on_the_results": {"notes": ["Charges from +1 to −1 were calculated, in a supercell of 88 atoms whose images lie 9.6 Å apart. There, at one mean-value k-point, away from Γ, VASP relaxed twelve defect structures with PBEsol, and then, with r²SCAN, the best at each charge that the defect held. A relaxation stops, often at its first step in the second functional, once it is predicted to gain under 4 meV more in the first or 8 meV in the second, and that gain is counted. One that runs out of steps may have up to 50 meV left. The size correction (after Kumagai and Oba) uses a static permittivity of 5.9 to 11.6 by axis. Of three sites it is on the one that is lowest at a charge of +1, by 0.10 and 0.38 eV in PBEsol. Its other charges were started only there, and on another site its levels may differ. Of the seven sites that O has, only three were calculated.", "Aligned by the mean electrostatic potential, HSE06's valence-band top lies 0.71 eV below r²SCAN's, and its conduction-band bottom 0.43 eV above r²SCAN's, whose gap is 3.96 eV with the supercell's settings. These values leave out spin–orbit coupling, which narrows the ground state's gap by 0.03 eV. Unless it is said below, a deep level stays put while those edges move, so its depth changes by that edge's shift.", "At a charge of +1, it has 1 W at 1.92 Å and 1 Li at 1.95 Å, where O had 1 W at 1.73 Å and 1 Li at 1.91 Å. At a charge of 0, with one unpaired electron and 78% of the atoms' spin on one W, it has 1 Li at 1.88 Å and 1 W at 1.98 Å, where O had 1 W at 1.73 Å and 1 Li at 1.91 Å. At a charge of −1, with two unpaired electrons and 75% of the atoms' spin on one W, it has 1 Li at 1.83 Å and 1 W at 2.03 Å, where O had 1 W at 1.73 Å and 1 Li at 1.91 Å.", "Where a closed shell's last filled and first empty orbitals lay close in energy and were at least partly localised, our DFT code relaxed it in r²SCAN both without spin and as a triplet. For the charge of −1, where they lay 0.07 eV apart, the triplet was then relaxed in VASP too, and there it lies 1.15 eV lower than the closed shell once the spread carriers have moved with the band edges (0.29 eV lower before), and so takes its place. No state with opposed spins and no net moment was sought.", "At a charge of 0 the defect can capture a hole from the valence-band top, which frees 3.74 eV. The atoms then move, by 1.6 amu^½ Å in mass-weighted distance, and give 0.88 eV to phonons, so the emission peaks at 2.86 eV. Of that relaxation, 0.31 eV is the correction for the cell's size, mostly for the ions' polarisation beyond it. The motion and its forces are only those within the cell. By the forces that set off that motion, the phonons' mean energy is 85 meV, and so the Huang–Rhys factor is 10. That makes the band 0.64 eV wide at half its height in the cold, and 0.67 eV at 300 K. The two states' parabolas cross 2.3 eV up, which is the classical barrier to capture without light. Any error in HSE06's gap passes into these energies. Stiff modes rule the phonons' mean energy, so the Huang–Rhys factor is a lower bound. The hole is taken from its band's edge, though by this method it first traps itself in this crystal, by 0.91 eV, which would lower the zero-phonon line by as much. In our tests in GaN, this method's emission peaks were 0.15 to 0.9 eV too low.", "At a charge of −1 the extra electrons spread widely from each of the search's usual starting structures that settled in PBEsol, whose conduction band lies too low. A DX centre isn't ruled out.", "At a charge of −1, but for the move of the conduction-band bottom to HSE06's, electrons are bound hardly more deeply than in the perfect crystal, if at all, and may lie on the host. So that charge isn't counted. Whether a charge more negative than 0 is stable isn't known, since that turns on an energy that this method can't give.", "These numbers aren't settled, and are only for information. With the Fermi level at the valence-band top, the formation energy came out at 5.96 eV at a charge of −1. Counted from the valence-band top, the runs put the level (0/−1) at 4.65 eV.", "F₂ and O₂ are taken as no richer than at 1000 K and 1 bar, and all else is at 0 K. With the Fermi level less than 2.43 eV above the valence-band top its energy is below zero, so it would form until it had pushed the Fermi level back.", "Each charge's spin was chosen at a k-point that splits degenerate levels, and in PBEsol unless another came close there or a triplet was run as above, so a higher one may be the true one. Only the nearest neighbours are listed, so longer bonds may be left out. In such a compound of W, HSE06's gap may be too wide as well as too narrow, and the levels' depths err with it. The edges' error also passes into the formation energies of charged states, and of those with a shallow or localised carrier.", "The remaining notes are on the crystal's structure and ground state.", "The crystal's relaxation moved far from the starting structure."], "on_the_method": {"known_error": "Twenty donors' levels were 0.15 eV from measured ones on average, but the seven deeper than 0.1 eV were 0.4 off and the worst 1.4; formation energies were 0.5 eV off for Schottky and Frenkel pairs, nearly all in halides, and a like calculation of neutral oxygen vacancies was 0.8 eV off."}}, "run_times": {"this_property": ["Our DFT code, r²SCAN single point (22 atoms, 45 k-points): 18 s on 4 vCPUs (AMD EPYC).", "Our DFT code, HSE06 single point with band energies (22 atoms, 24 k-points, bands at 4 k-points): 87 s on 16 vCPUs (AMD EPYC).", "Our DFT code, r²SCAN single point with band energies (22 atoms, 72 k-points, bands at 4 k-points): 10 s on 16 vCPUs (AMD EPYC).", "Our DFT code, r²SCAN DFPT Γ-point phonons, permittivity and Born charges with their ground state (22 atoms, 45 k-points, further k-points of its own for the field's response): 45 s on 16 vCPUs (AMD EPYC).", "pydefect, finite-size charge corrections, 16 runs: 2 to 3 s each on 4 vCPUs, summing to 37 s.", "Our DFT code, r²SCAN relaxation of a supercell's atoms, to compare its spins, 2 runs (88 atoms, 1 k-point): 3.0 min (4 steps) and 29 min (spin-polarised, 10 steps) on 4 vCPUs (Intel Xeon).", "Its runs, timed or not, include those on the perfect crystal, and any on an element, but not those behind its hull of competing phases."]}}